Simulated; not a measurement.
{"reaction": "Ti(OMe)4(NCMe) → Ti(OMe)4 + MeCN", "what": "Loss of NCMe from (acetonitrile)tetramethoxotitanium as a neutral molecule, in the gas", "ligands": {"OMe": "methoxo", "NCMe": "acetonitrile"}, "about": "Each species is calculated as one uncharged molecule in vacuum, in its lowest form found, whatever its form in a real solid, liquid or vapour. Molecules are chosen to fill series, and some have never been made.", "series": ["Loss of NCMe from M(OMe)4(NCMe) as a neutral molecule, in the gas", "Loss of L from Ti(OMe)4L as a neutral molecule, in the gas", "Loss of NCMe from Ti(NCMe)Z4 as a neutral molecule, in the gas"], "method": {"program": "The DFT code, in Gaussian basis sets, with all electrons and scalar relativity (X2C).", "structures": "Shapes, conformers and spins were searched with the learned potential OrbMol-v2. The lowest few of each spin were then relaxed in PBE0-D3(BJ), which also gave the harmonic vibrations. That used x2c-TZVPPall on C and H, and the energies' basis on other atoms.", "energies": "Single points on those structures, each with a search for lower electronic states, in x2c-TZVPPall (quadruple zeta from K on) with added diffuse functions, and with no counterpoise correction. Open shells are unrestricted, and so is a singlet where that lowers it. Each species has the spin that is lowest in ωB97M-V, which is the main method. ωB97M(2) is a double hybrid.", "CCSD(T)": "On restricted Hartree–Fock orbitals, in x2c-TZVPPall, plus MP2's change on going to x2c-QZVPPall with added diffuse functions. Hf to Hg instead have cc-pwCVTZ-PP and cc-pwCVQZ-PP, with core potentials. The valence is correlated, with any shells just under it, and the rest is frozen. It isn't extrapolated to a complete basis.", "thermal_terms": "An ideal gas at 1 bar, of rigid rotors with PBE0-D3(BJ)'s unscaled harmonic vibrations. The entropy of modes under about 100 cm⁻¹ is damped by Grimme's formula. Only one conformer counts, so entropies and free energies of floppy molecules are rough. All the methods share these terms, and the spin–orbit shift.", "charges_and_bond_orders": "Intrinsic charges and spin populations come from the DFT code's own form of intrinsic atomic orbitals, and bond orders are Wiberg–Mayer indices in similar orbitals.", "spin_orbit_coupling": "Only degenerate radicals' first-order lowering is counted, from their PBE0 orbitals, or for a free atom from the DFT code's built-in PBE atom."}, "check_against_measurements": "This reaction counts as unchecked, as the check had too few cases like it. On 25 measured binding enthalpies of neutral ligands (mostly CO on transition metals, and amines and ethers on group 13), ωB97M-V is off by a mean of 13 kJ/mol (12%), and misses the marks that were set beforehand.", "check_of_the_search": "Of 139 random reactions that were searched again, with 2.5 times the effort and other random starts, 0 of 263 species and 2 of 32 saddles came out over 4 kJ/mol lower. The largest fall in a barrier was 41 kJ/mol (13%). The reaction enthalpies moved by a mean of 0.1 kJ/mol (0.04%). That leaves out 1 whose repeat hadn't ended.", "products_less_reactants": {"enthalpy_at_298_K_kJ_per_mol": {"ωB97M-V": 22.4, "PBE0-D3(BJ)": 23.0, "r²SCAN-D4": 21.7, "ωB97M(2)": 22.5, "CCSD(T)": 24.9}, "agreement": "The 5 values agree on its sign. They span 3 kJ/mol, or 14% of ωB97M-V's.", "its_parts_kJ_per_mol": {"ωB97M-V electronic energy": 28.0, "spin–orbit shift": 0.0, "PBE0-D3(BJ) zero-point energy": -3.6, "heating to 298 K": -2.0}, "PBE0-D3(BJ)_entropy_at_298_K_J_per_mol_K": 131, "ωB97M-V_Gibbs_energy_at_1_bar_kJ_per_mol": {"298 K": -17, "500 K": -46, "700 K": -75}, "D3(BJ)_dispersion's_part_of_PBE0's_value_kJ_per_mol": 14.7}, "the_broken_bond_in_PBE0-D3(BJ)": {"ligand": "NCMe", "binds": "not bonded to the centre", "distances_Å": {"Ti–N": 4.017}, "bond_order": 0.0, "ligand's_intrinsic_charge_e": -0.01, "ligand's_Bader_charge_e": -0.01, "electronic_energy_to_part_the_unrelaxed_fragments_kJ_per_mol": 33, "their_relaxation_afterwards_kJ_per_mol": {"the rest": -4, "the ligand": 0}}, "ceilings_on_the_rate": {"method": "A rough ceiling, as no path was searched: the equilibrium constant, times the rate at which the two products would rejoin if every collision of hard spheres 5 Å across did so, and at most kT/h. A barrier to rejoining, a change of spin or the need to line up makes the real rate lower, perhaps by powers of ten. It's the forward rate alone, in the high-pressure limit, so a small molecule at a reactor's pressure can be far slower, and a surface far faster. The rates aren't checked against measurements, and an error of 10 kJ/mol changes one 8-fold at 300 °C. The methods share their entropies, whose error can be tenfold too, and isn't in the spread.", "200 °C": "In every method it's at the cap that kT/h sets, 10^13.0 per s, so the energies don't limit it.", "300 °C": "In every method it's at the cap that kT/h sets, 10^13.1 per s, so the energies don't limit it.", "400 °C": "In every method it's at the cap that kT/h sets, 10^13.1 per s, so the energies don't limit it."}, "species": [{"species": "Ti(OMe)4(NCMe)", "name": "(acetonitrile)tetramethoxotitanium", "formula": "C6H15NO4Ti", "spin": "singlet", "starts_relaxed": {"by the learned potential": 64, "by DFT, until clearly higher": 6}, "in_PBE0-D3(BJ)": {"bonds_to_the_centre": [{"ligand": "OMe", "count": 2, "distances_Å": {"Ti–O": 1.798}, "bond_order": 0.95, "relaxed_force_constant_N_per_m": 305, "ligand's_intrinsic_charge_e": -0.38}, {"ligand": "OMe", "count": 1, "distances_Å": {"Ti–O": 1.813}, "bond_order": 0.91, "relaxed_force_constant_N_per_m": 311, "ligand's_intrinsic_charge_e": -0.4}, {"ligand": "OMe", "count": 1, "distances_Å": {"Ti–O": 1.766}, "bond_order": 1.04, "relaxed_force_constant_N_per_m": 398, "ligand's_intrinsic_charge_e": -0.33}, {"ligand": "NCMe", "count": 1, "binds": "not bonded to the centre", "distances_Å": {"Ti–N": 4.017}, "bond_order": 0.0, "ligand's_intrinsic_charge_e": -0.01}], "angles_degrees": {"O–Ti–O": [107, 108, 109, 112]}, "centre's_charge_e": {"intrinsic": 1.5, "Bader": 2.32}, "dipole_moment_D": 1.92, "highest_filled_level_eV": -7.62, "orbital_gap_eV": 6.85, "zero_point_energy_kJ_per_mol": 559.4, "entropy_at_298_K_J_per_mol_K": 633, "strongest_harmonic_infrared_bands_[cm⁻¹,km/mol]": [[637, 333], [1153, 404], [1166, 353], [1190, 764], [3005, 300]], "atoms_Å": "Ti 0.000 0.000 0.000; C 1.601 0.158 -2.559; O 1.287 -0.178 -1.244; H 2.641 -0.111 -2.769; H 1.483 1.233 -2.728; H 0.964 -0.383 -3.267; C 0.486 -0.295 2.935; O 0.821 0.013 1.616; H 1.383 -0.596 3.486; H 0.052 0.574 3.440; H -0.235 -1.119 2.983; C -2.483 -1.712 -0.362; O -1.176 -1.351 -0.051; H -2.922 -2.281 0.463; H -2.501 -2.341 -1.258; H -3.106 -0.830 -0.544; C -1.180 2.860 -0.296; O -0.894 1.495 -0.287; H -1.940 3.072 -1.053; H -1.564 3.172 0.679; H -0.278 3.433 -0.523; C 3.645 1.349 0.510; C 2.888 2.411 -0.117; N 2.279 3.250 -0.613; H 4.443 1.770 1.123; H 4.079 0.705 -0.254; H 2.974 0.752 1.130"}}, {"species": "Ti(OMe)4", "name": "tetramethoxotitanium", "formula": "C4H12O4Ti", "spin": "singlet", "starts_relaxed": {"by the learned potential": 32, "by DFT, until clearly higher": 2}, "in_PBE0-D3(BJ)": {"bonds_to_the_centre": [{"ligand": "OMe", "count": 4, "distances_Å": {"Ti–O": 1.792}, "bond_order": 0.96, "relaxed_force_constant_N_per_m": 346, "ligand's_intrinsic_charge_e": -0.38}], "angles_degrees": {"O–Ti–O": [109, 110]}, "centre's_charge_e": {"intrinsic": 1.51, "Bader": 2.32}, "dipole_moment_D": 0.08, "highest_filled_level_eV": -7.65, "orbital_gap_eV": 7.07, "zero_point_energy_kJ_per_mol": 436.7, "entropy_at_298_K_J_per_mol_K": 522, "strongest_harmonic_infrared_bands_[cm⁻¹,km/mol]": [[644, 595], [1167, 660], [1192, 1171], [3005, 403], [3076, 275]], "atoms_Å": "Ti 0.000 0.000 0.000; C -1.435 -0.094 2.677; O -1.194 -0.239 1.314; H -0.596 0.398 3.181; H -2.335 0.509 2.838; H -1.592 -1.073 3.140; C 0.354 -2.254 -2.008; O 0.362 -1.560 -0.803; H 1.362 -2.606 -2.247; H 0.006 -1.621 -2.831; H -0.305 -3.126 -1.939; C -1.805 1.880 -1.556; O -0.682 1.138 -1.204; H -2.161 1.580 -2.547; H -1.558 2.946 -1.591; H -2.620 1.736 -0.839; C 2.861 0.397 0.924; O 1.514 0.661 0.696; H 3.149 -0.582 0.526; H 3.071 0.407 1.998; H 3.481 1.162 0.447"}}, {"species": "MeCN", "name": "acetonitrile", "formula": "C2H3N", "smiles": "CC#N", "spin": "singlet"}], "notes_on_the_results": {"remarks": ["In the lowest form found, NCMe is only loosely held, over 1.3 times the sum of the covalent radii from the centre."]}, "run_times": ["search over shapes, conformers and spins, with the learned potential OrbMol-v2, 3 runs (6 to 27 atoms): 12 to 557 s each on 4 vCPUs (AMD EPYC).", "PBE0-D3(BJ) relaxations and vibrations, in the DFT code (27 atoms): 873 s on 16 vCPUs (AMD EPYC).", "single points in four functionals, with PBE0's charges and bond orders, in the DFT code (27 atoms): 165 s on 16 vCPUs (AMD EPYC).", "PBE0-D3(BJ) relaxations and vibrations, in the DFT code (21 atoms): 201 s on 8 vCPUs (AMD EPYC).", "single points in four functionals, with PBE0's charges and bond orders, in the DFT code (21 atoms): 91 s on 8 vCPUs (AMD EPYC).", "PBE0-D3(BJ) relaxations and vibrations, in the DFT code (6 atoms): 22 s on 4 vCPUs (AMD EPYC).", "single points in four functionals, with PBE0's charges and bond orders, in the DFT code (6 atoms): 14 s on 4 vCPUs (AMD EPYC).", "CCSD(T) in a triple-zeta basis, and MP2 in a quadruple-zeta one, in the DFT code (27 atoms): 50 s on one H200.", "CCSD(T) in a triple-zeta basis, and MP2 in a quadruple-zeta one, in the DFT code (21 atoms): 356 s on 32 vCPUs (AMD EPYC).", "CCSD(T) in a triple-zeta basis, and MP2 in a quadruple-zeta one, in the DFT code (6 atoms): 6 s on 4 vCPUs (AMD EPYC).", "PBE0-D3(BJ) single points of the two unrelaxed fragments, in the DFT code (21 atoms): 19 s on 8 vCPUs (AMD EPYC)."]}